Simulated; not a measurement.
{"what": "Decomposition of Al(CH3)Br2 in the gas", "formula": "AlCH3Br2", "about": "The first step by which one uncharged molecule falls into two, in the gas, which competes with atomic layer deposition. Routes of several steps, chains of radicals, reactions between molecules and those on surfaces weren't searched, and any of them can be far faster. The molecule is a precursor, a co-reactant or a possible by-product of a cycle that deposits a conductor, and may never have been made. Formulas show which atoms are joined, and no multiple bonds.", "method": {"program": "The DFT code, in Gaussian basis sets, with all electrons and scalar relativity (X2C), but for the values that are marked as in plane waves.", "search": "The learned potential OrbMol-v2 searched each species' shapes, conformers and spins. It also ranked the breaking of every bond outside a ring, and the usual eliminations, in which an atom or group moves through a ring of up to six to another that then leaves. It sought the saddles of up to six with low products. DFT followed the loss of each ligand from a metal, and what the potential found likeliest of the rest. Retro-ene steps, those that break two bonds of a ring, and most within one alkyl group weren't searched.", "structures": "The lowest few forms of each low spin, and the saddles, were relaxed in PBE0-D3(BJ), which also gave the harmonic vibrations. That used x2c-TZVPPall on C and H, and the energies' basis on other atoms.", "energies": "Single points on those structures, each with a search for lower electronic states, in x2c-TZVPPall (quadruple zeta from K on) with added diffuse functions, and with no counterpoise correction. Open shells are unrestricted, and so is a singlet where that lowers it. Each species has the spin that is lowest in ωB97M-V, which is the main method, and a saddle has the molecule's. ωB97M(2) is a double hybrid, which can fail badly for a partly filled d shell.", "CCSD(T)": "On restricted Hartree–Fock orbitals, in x2c-TZVPPall, plus MP2's change on going to x2c-QZVPPall with added diffuse functions. Hf to Hg instead have cc-pwCVTZ-PP and cc-pwCVQZ-PP, with core potentials. The valence is correlated, with any shells just under it. It isn't extrapolated to a complete basis.", "plane_waves": "Four functionals that are used on metals' surfaces are shown for comparison, and enter no rate. They are PAW single points on the same structures and spins, with 10 Å or more between periodic images, and cutoffs centred on 510 or 570 eV. RPBE has no dispersion, and optB88-vdW is close kin to rev-vdW-DF2, so their agreement shows little.", "thermal_terms": "An ideal gas of rigid rotors with unscaled harmonic vibrations, in one conformer. The entropy of modes under about 100 cm⁻¹ is damped by Grimme's formula. All the methods share these terms, and the spin–orbit shift.", "charges_and_bond_orders": "Intrinsic charges come from the DFT code's own form of intrinsic atomic orbitals, and bond orders are Wiberg–Mayer indices in similar orbitals.", "rates": "A channel with a saddle has transition-state theory's rate, with no tunnelling. One without is a rough ceiling, as no path was calculated: the equilibrium constant, times the rate at which its products would rejoin at every collision of hard spheres 5 Å across. That ceiling and kT/h cap every channel. A barrier to rejoining, a change of spin or the need to line up can make the real rate lower by powers of ten. Each is then slowed to 100 Pa of N2 by Lindemann and Hinshelwood's formula, with strong collisions and harmonic states. They're forward rates alone, and an error of 10 kJ/mol changes one 8-fold at 300 °C. The shared entropies' error can be tenfold too, and isn't in the spread."}, "check_against_measurements": "On 36 measured main-group bond enthalpies (nearly all to H, halogens or alkyls, and none of them to Ga or In), ωB97M-V is off by a mean of 10 kJ/mol (3.1%), and passes the marks that were set beforehand. A check on 9 measured activation energies (of β-hydride elimination from alkyls of B, Al and Ga, and of the decay of SiH4, Si2H6 and GeH4) missed its marks, as only 5 gave a saddle in PBE0. With ωB97M-V added for such saddles, 9 of the same cases give one, and ωB97M-V is off by a mean of 10 kJ/mol (6.3%), and most on Si2H6, whose saddle lies under its products. Its changes between like molecules are 83% off, and too few are clear for a verdict. Those had too few cases like this molecule's fastest channel to check it. Against 5 measured rates of silanes' and aluminium alkyls' eliminations at high pressure, the rates were off by a mean factor of 18.1 in ωB97M-V, 19.8 in PBE0-D3(BJ) and 86.0 in r²SCAN-D4. As free-energy barriers, in ωB97M-V, 8 differences between them of over 0.2 eV (0.68 on average) were 29% off, and 100% had the right sign. So ωB97M-V missed our pass mark (tenfold, with differences under 50% off and 85% right in sign). No transition metal's rate was checked, nor the slowing at low pressure.", "searched": {"starts_of_the_molecule": 28, "channels_ranked_by_the_learned_potential": 6, "saddles_sought": 1, "saddles_that_it_found": 1}, "doubts": ["Some of these results are doubtful; see the notes after them."], "channels": [{"reaction": "Al(CH3)Br2 → AlBr2 + CH3", "how": "a ligand leaves the metal", "products_less_the_molecule": {"enthalpy_at_298_K_kJ_per_mol": {"ωB97M-V": 350.7, "PBE0-D3(BJ)": 329.2, "r²SCAN-D4": 315.6, "ωB97M(2)": 347.3, "CCSD(T)": 342.5}, "agreement": "They agree on its sign, and span 35 kJ/mol, or 10% of ωB97M-V's.", "the_same_in_plane_waves": {"rev-vdW-DF2": 322.3, "r²SCAN+rVV10": 316.3, "optB88-vdW": 319.2, "RPBE": 300.2}, "PBE0-D3(BJ)_entropy_at_298_K_and_1_bar_J_per_mol_K": 146}, "ceiling_on_the_forward_rate_at_300_°C": {"log10_per_s_in_100_Pa_of_N2": {"ωB97M-V": -14.4, "PBE0-D3(BJ)": -12.6, "r²SCAN-D4": -11.5, "ωB97M(2)": -14.1, "CCSD(T)": -13.7}, "in_ωB97M-V": {"at_high_pressure": {"log10_per_s": -14.2, "Arrhenius_energy_kJ_per_mol": 350, "log10_of_the_prefactor_per_s": 17.7}, "log10_of_the_share_of_10_Pa_of_this_reactant_that_this_step_alone_would_split_at_equilibrium": -10.1}}}, {"reaction": "Al(CH3)Br2 → Al(CH3)Br + Br", "how": "a ligand leaves the metal", "products_less_the_molecule": {"enthalpy_at_298_K_kJ_per_mol": {"ωB97M-V": 422.5, "PBE0-D3(BJ)": 413.3, "r²SCAN-D4": 417.4, "ωB97M(2)": 426.5, "CCSD(T)": 425.6}, "agreement": "They agree on its sign, and span 13 kJ/mol, or 3% of ωB97M-V's.", "the_same_in_plane_waves": {"rev-vdW-DF2": 404.5, "r²SCAN+rVV10": 418.9, "optB88-vdW": 403.1, "RPBE": 382.8}, "spin–orbit_shift_within_those_kJ_per_mol (only degenerate radicals' and atoms' first-order lowering)": -15.4, "PBE0-D3(BJ)_entropy_at_298_K_and_1_bar_J_per_mol_K": 132}, "ceiling_on_the_forward_rate_at_300_°C": {"log10_per_s_in_100_Pa_of_N2": {"ωB97M-V": -21.8, "PBE0-D3(BJ)": -21.0, "r²SCAN-D4": -21.4, "ωB97M(2)": -22.2, "CCSD(T)": -22.1}, "in_ωB97M-V": {"at_high_pressure": {"log10_per_s": -21.8, "Arrhenius_energy_kJ_per_mol": 422, "log10_of_the_prefactor_per_s": 16.6}, "log10_of_the_share_of_10_Pa_of_this_reactant_that_this_step_alone_would_split_at_equilibrium": -13.8}}}, {"reaction": "Al(CH3)Br2 → AlBr + CH3Br", "how": "Br and C join and leave the same Al", "products_less_the_molecule": {"enthalpy_at_298_K_kJ_per_mol": {"ωB97M-V": 272.9, "PBE0-D3(BJ)": 282.9, "r²SCAN-D4": 302.5, "ωB97M(2)": 275.2, "CCSD(T)": 279.9}, "agreement": "They agree on its sign, and span 30 kJ/mol, or 11% of ωB97M-V's.", "the_same_in_plane_waves": {"rev-vdW-DF2": 256.2, "r²SCAN+rVV10": 302.8, "optB88-vdW": 259.0, "RPBE": 248.7}, "PBE0-D3(BJ)_entropy_at_298_K_and_1_bar_J_per_mol_K": 125}, "saddle": {"notes": "It's the lowest of 16 tries with the learned potential, refined in PBE0-D3(BJ). It was followed downhill to both sides in PBE0-D3(BJ).", "over_the_molecule": {"enthalpy_at_298_K_kJ_per_mol": {"ωB97M-V": 415.1, "PBE0-D3(BJ)": 398.0, "r²SCAN-D4": 396.8, "ωB97M(2)": 421.0, "CCSD(T)": 416.2}, "agreement": "They agree on its sign, and span 24 kJ/mol, or 6% of ωB97M-V's.", "the_same_in_plane_waves": {"rev-vdW-DF2": 357.6, "r²SCAN+rVV10": 395.2, "optB88-vdW": 358.1, "RPBE": 363.0}, "PBE0-D3(BJ)_entropy_at_298_K_and_1_bar_J_per_mol_K": 5}, "in_PBE0-D3(BJ)": {"imaginary_wavenumber_cm⁻¹": 742, "breaking": [{"bond": "Al–Br", "length_Å": 2.482, "PBE0_order": 0.72}, {"bond": "Al–C", "length_Å": 2.678, "PBE0_order": 0.38}], "forming": [{"bond": "C–Br", "length_Å": 2.393, "PBE0_order": 0.54}], "atoms_Å": "Al 0.000 0.000 0.000; Br -1.389 0.648 1.952; Br -1.078 -1.892 -0.795; C 0.559 -0.608 2.547; H 1.430 0.027 2.464; H 0.577 -1.553 2.014; H 0.117 -0.668 3.532"}}, "forward_rate_at_300_°C": {"log10_per_s_in_100_Pa_of_N2": {"ωB97M-V": -24.5, "PBE0-D3(BJ)": -22.9, "r²SCAN-D4": -22.8, "ωB97M(2)": -25.0, "CCSD(T)": -24.6}, "in_ωB97M-V": {"at_high_pressure": {"log10_per_s": -24.5, "Arrhenius_energy_kJ_per_mol": 419, "log10_of_the_prefactor_per_s": 13.7}, "log10_of_the_share_of_10_Pa_of_this_reactant_that_this_step_alone_would_split_at_equilibrium": -7.1}}}], "these_channels_together": {"conditions": "10 Pa of the vapour in 100 Pa of N2. In ωB97M-V at 300 °C the fastest is Al(CH3)Br2 → AlBr2 + CH3, which has only a ceiling. It's for single molecules, with no oligomer counted.", "fastest_of_them_at_300_°C": "the same in every method", "log10_of_the_ceiling_on_the_forward_rate_per_s": {"100 °C": {"ωB97M-V": -31.4, "PBE0-D3(BJ)": -28.4, "r²SCAN-D4": -26.5, "ωB97M(2)": -30.9, "CCSD(T)": -30.2}, "200 °C": {"ωB97M-V": -21.0, "PBE0-D3(BJ)": -18.7, "r²SCAN-D4": -17.3, "ωB97M(2)": -20.7, "CCSD(T)": -20.2}, "300 °C": {"ωB97M-V": -14.4, "PBE0-D3(BJ)": -12.6, "r²SCAN-D4": -11.5, "ωB97M(2)": -14.1, "CCSD(T)": -13.7}, "400 °C": {"ωB97M-V": -9.9, "PBE0-D3(BJ)": -8.5, "r²SCAN-D4": -7.6, "ωB97M(2)": -9.7, "CCSD(T)": -9.4}}, "spread_across_methods_in_powers_of_ten": {"100 °C": 4.9, "200 °C": 3.7, "300 °C": 2.9, "400 °C": 2.3}, "°C_at_which_the_ceiling_on_the_forward_rate_reaches_0.01_per_s": {"ωB97M-V": 735, "PBE0-D3(BJ)": 680, "r²SCAN-D4": 640, "ωB97M(2)": 725, "CCSD(T)": 715}, "°C_at_which_Al(CH3)Br2 → AlBr2 + CH3_alone_would_split_1%_of_10_Pa_of_its_reactant_at_equilibrium": {"ωB97M-V": "over 800", "PBE0-D3(BJ)": "over 800", "r²SCAN-D4": 770, "ωB97M(2)": "over 800", "CCSD(T)": "over 800"}}, "species": [{"species": "Al(CH3)Br2", "spin_in_ωB97M-V": "singlet", "in_PBE0-D3(BJ)": {"ligands": [{"ligand": "Br", "count": 2, "distances_Å": {"Al–Br": [2.246]}, "summed_bond_order": 1.02, "intrinsic_charge_e": -0.3}, {"ligand": "CH3", "count": 1, "distances_Å": {"Al–C": [1.93]}, "summed_bond_order": 0.84, "intrinsic_charge_e": -0.34}], "centre's_charge_e": {"intrinsic": 0.94, "Bader": 2.29}, "dipole_moment_D": 1.9, "highest_filled_level_eV": -8.4, "orbital_gap_eV": 7.28, "zero_point_energy_kJ_per_mol": 99.7, "entropy_at_298_K_J_per_mol_K": 361, "atoms_Å": "Al 0.000 0.000 0.000; Br -1.618 1.162 1.037; Br -0.639 -1.342 -1.684; C 1.853 0.126 0.525; H 2.016 0.935 1.239; H 2.487 0.289 -0.348; H 2.175 -0.811 0.988"}}, {"species": "AlBr2", "spin_in_ωB97M-V": "doublet", "in_PBE0-D3(BJ)": {"ligands": [{"ligand": "Br", "count": 2, "distances_Å": {"Al–Br": [2.262]}, "summed_bond_order": 1.08, "intrinsic_charge_e": -0.28}], "centre's_charge_e": {"intrinsic": 0.57, "Bader": 1.55}, "atoms_Å": "Al 0.000 0.000 0.000; Br 1.201 1.010 1.630; Br 0.236 -2.224 -0.338"}}, {"species": "CH3", "spin_in_ωB97M-V": "doublet", "in_PBE0-D3(BJ)": {"bond_lengths_Å": {"C–H": [1.08]}, "atoms_Å": "C 0.000 0.000 0.000; H 0.208 0.568 0.894; H -0.318 -1.029 0.076; H 0.110 0.460 -0.970"}}, {"species": "Al(CH3)Br", "spin_in_ωB97M-V": "doublet", "in_PBE0-D3(BJ)": {"ligands": [{"ligand": "Br", "count": 1, "distances_Å": {"Al–Br": [2.282]}, "summed_bond_order": 1.06, "intrinsic_charge_e": -0.32}, {"ligand": "CH3", "count": 1, "distances_Å": {"Al–C": [1.963]}, "summed_bond_order": 0.88, "intrinsic_charge_e": -0.34}], "centre's_charge_e": {"intrinsic": 0.66, "Bader": 1.5}, "atoms_Å": "Al 0.000 0.000 0.000; Br 0.931 -0.292 2.063; C -1.705 -0.919 -0.319; H -1.561 -1.992 -0.167; H -2.436 -0.571 0.416; H -2.099 -0.751 -1.321"}}, {"species": "Br", "spin_in_ωB97M-V": "doublet"}, {"species": "AlBr", "spin_in_ωB97M-V": "singlet", "in_PBE0-D3(BJ)": {"ligands": [{"ligand": "Br", "count": 1, "distances_Å": {"Al–Br": [2.313]}, "summed_bond_order": 1.13, "intrinsic_charge_e": -0.33}], "centre's_charge_e": {"intrinsic": 0.33, "Bader": 0.83}, "atoms_Å": "Al 0.000 0.000 0.000; Br -0.302 1.494 1.739"}}, {"species": "CH3Br", "spin_in_ωB97M-V": "singlet", "in_PBE0-D3(BJ)": {"bond_lengths_Å": {"C–H": [1.08], "C–Br": [1.93]}, "atoms_Å": "C 0.000 0.000 0.000; H 0.418 0.994 0.124; H -1.001 0.048 -0.416; H 0.646 -0.621 -0.612; Br -0.123 -0.814 1.748"}}], "relaxed_again_in_plane_waves": {"method": "From the same search, relaxed in rev-vdW-DF2 with the spin held, and with vibrations by finite differences. Its entropy is harmonic, at 1 bar, with softer modes raised to 50 cm⁻¹.", "species": [{"species": "Al(CH3)Br2", "in_rev-vdW-DF2": {"spin": "singlet", "entropy_at_298_K_J_per_mol_K": 364, "wavenumbers_cm⁻¹_(imaginary_as_negative)": "-31 99 132 163 297 449 649 664 700 1187 1399 1400 2947 3018 3041"}}]}, "notes_on_the_results": {"doubts": ["The DFT code warned of the saddle of Al(CH3)Br2 → AlBr + CH3Br in ωB97M-V (changed spin), so that method's value is less sure.", "The DFT code warned of the saddle of Al(CH3)Br2 → AlBr + CH3Br in ωB97M(2) (changed spin), so that method's value is less sure.", "The DFT code warned of the saddle of Al(CH3)Br2 → AlBr + CH3Br in r²SCAN-D4 (changed spin), so that method's value is less sure."]}, "run_times": ["search over shapes, conformers and spins, with the learned potential OrbMol-v2, 6 runs (2 to 7 atoms): 11 to 24 s each on 4 vCPUs (AMD EPYC).", "rev-vdW-DF2 relaxations and vibrations in plane waves, in the DFT code (7 atoms): 622 s on 8 vCPUs (AMD EPYC).", "single points in four functionals in plane waves, in the DFT code, 9 runs (1 to 7 atoms): 67 to 700 s each on 8 vCPUs (AMD EPYC).", "PBE0-D3(BJ) relaxations and vibrations, in the DFT code, 7 runs (1 to 7 atoms): 6 to 250 s each on 4 vCPUs (AMD EPYC).", "single points in four functionals, with PBE0's charges and bond orders, in the DFT code, 8 runs (1 to 7 atoms): 5 to 171 s each on 4 vCPUs (AMD EPYC).", "survey of the ways to fall apart, with the learned potential OrbMol-v2 (7 atoms): 27 s on 4 vCPUs (Intel Xeon).", "CCSD(T) in a triple-zeta basis, and MP2 in a quadruple-zeta one, in the DFT code, 4 runs (3 to 7 atoms): 22 to 56 s each on 8 vCPUs (AMD EPYC).", "CCSD(T) in a triple-zeta basis, and MP2 in a quadruple-zeta one, in the DFT code, 4 runs (1 to 5 atoms): 4 to 8 s each on 4 vCPUs (AMD EPYC).", "search for a saddle point, with the learned potential OrbMol-v2 (7 atoms): 77 s on 4 vCPUs (AMD EPYC).", "PBE0-D3(BJ) saddle search and vibrations, in the DFT code (7 atoms): 896 s on 4 vCPUs (AMD EPYC)."]}